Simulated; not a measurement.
{"formula": "Er2(SeO3)3", "space_group": "P-1", "property": "refractive index and optical absorption", "method": {"name": "r²SCAN by independent particles, moved to HSE06's gap, without excitons, local fields, phonons or spin–orbit coupling", "program": "our DFT code"}, "notes": ["Local fields, which are strong in a molecule or a molecular ion, would lower the index most along its bonds, and can halve the birefringence. The 4f electrons of Er are held in the core, so every transition from or to them is missing, and the real crystal can absorb light below these onsets.", "Coordinates of k are in the reciprocal axes of the conventional cell.", "The remaining notes are on the crystal's structure and ground state.", "Er is calculated as trivalent, with its 4f electrons held in the core, so their moment and levels are left out. Its PAW file is pslibrary's, regenerated with an added f projector that was set by agreement with VASP.", "The gap in r²SCAN is usually too narrow, but the 4f levels that are left out, above all Pr's and Tb's, can really lie inside a wide gap, and make the real one narrower still."], "structure": {"cell": {"a": 6.954, "b": 8.012, "c": 8.899, "alpha": 71.43, "beta": 70.02, "gamma": 66.15}, "sites": [["Er", "2i", 0.1652, 0.2739, 0.4099], ["Er", "2i", 0.2419, 0.7376, 0.7953], ["Se", "2i", 0.0733, 0.2235, 0.8027], ["Se", "2i", 0.3531, 0.2514, 0.0343], ["Se", "2i", 0.3869, 0.7624, 0.4105], ["O", "2i", 0.0176, 0.5941, 0.3498], ["O", "2i", 0.0919, 0.2886, 0.1513], ["O", "2i", 0.1387, 0.0572, 0.694], ["O", "2i", 0.15, 0.7938, 0.0501], ["O", "2i", 0.1559, 0.7497, 0.5604], ["O", "2i", 0.3294, 0.4378, 0.8809], ["O", "2i", 0.3427, 0.9904, 0.3461], ["O", "2i", 0.4327, 0.3085, 0.1679], ["O", "2i", 0.4651, 0.2936, 0.4486]], "relaxed_in": "r²SCAN", "starting_structure": "a measured one from the Crystallography Open Database"}, "values": {"refractive_index_at_long_wavelengths": 1.84, "electronic_permittivity": 3.4, "refractive_index_at_589_nm": 1.87, "refractive_index_at_589_nm_by_polarisation": {"at 23° from b": 1.81, "at 15° from a": 1.85, "at 43° from c": 1.95}, "birefringence_at_long_wavelengths": 0.129, "birefringence_at_589_nm": 0.139, "abbe_number": 40, "onset_of_direct_absorption_at_1_per_μm_eV": 5.65, "onset_above_band_gap_eV": 0.15, "onset_of_direct_absorption_at_10_per_μm_eV": 5.92, "direct_absorption_at_589_nm_per_μm": 0, "efficiency_of_an_ideal_solar_cell_0.5_μm_thick_by_direct_absorption_percent": 0.0}, "ground_state": {"method": "r²SCAN", "program": "our DFT code", "energy_above_hull_meV_per_atom": 0, "magnetic_order_without_4f_moments": "none"}, "notes_on_the_results": {"notes": ["Every transition is moved up by 1.00 eV, which makes the least direct gap 5.51 eV, as in HSE06. That is also its band gap, to within 0.02 eV.", "The transition across r²SCAN's least direct gap, at the zone-boundary point k = (0, 0, 0.5), is forbidden or nearly so: its Kane energy 2|p|²/m is under 0.01 eV. The first transition at that point whose mean Kane energy is 1 eV or more lies 0.66 eV higher.", "Some polarisation reaches 1 per μm at 5.61 eV, and at 5.85 eV all of them do, a spread of 0.24 eV. The first polarisation lies at 13° from a and the last at 15° from b, 87° apart.", "Up to 13 eV, the mean ε₂, smoothed, has peaks of 3.1 at 6.9 eV, 3.7 at 9.1 eV and 3.8 at 10.8 eV.", "The onsets share the error of HSE06's gap. In our tests on crystals other than halides to which it gave 4 to 6 eV, HSE06 missed 14 measured band gaps by 0.4 eV on average, nearly always too narrow, and 28 edges of absorption by as much, either way."], "on_the_method": {"known_error": "We have no test with 4f electrons held in the core, and in our tests on 54 other crystals with direct gaps over 1.2 eV, it missed the refractive index measured below the gap by 3% on average."}}, "run_times": {"this_property": ["Our DFT code, HSE06 single point with band energies (28 atoms, 12 k-points, bands at 8 k-points): 6.0 min on 16 vCPUs (AMD EPYC).", "Our DFT code, r²SCAN single point with independent-particle optics, 2 runs (28 atoms, 48 k-points): 26 s (1 k-point for the optics, 75 empty bands) and 8.2 min (108 empty bands) on 16 vCPUs (AMD EPYC).", "Together these used 3.9 vCPU-hours."]}}